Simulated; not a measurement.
{"formula": "Na2CaPbBr6", "space_group": "R3", "property": "effective masses", "method": {"name": "r²SCAN+rVV10 without spin–orbit coupling or phonons, as the bare bands' conductivity masses, averaged over each edge's carriers at 300 K", "program": "The DFT code and BoltzTraP2 26.3.1"}, "notes": ["A carrier's mass is the harmonic mean over directions.", "The distance to the next band is the least at one k-point, among the states within 0.1 eV of the edge.", "Spin–orbit coupling on its heavy atoms can change the masses markedly.", "Coordinates of k are in the reciprocal axes of the conventional cell.", "The remaining notes are on the crystal's structure and ground state.", "Without spin–orbit coupling, the gap in r²SCAN+rVV10 of a halide of Tl or Pb is typically about 10% too narrow.", "With spin–orbit coupling a gap in r²SCAN+rVV10 is usually too narrow, so it needn't be nearer the real one than the gap without."], "caution": "Some of these results are doubtful; see the notes after them.", "values": {"electron_mass_mₑ": 1.4, "electron_masses_by_direction_mₑ": {"in the ab plane": 1.1, "along c": 3.6}, "electron_density_of_states_mass_mₑ": 1.5, "effective_density_of_conduction_states_at_300_K_per_cm3": 4.7e+19, "conduction_bottom_at": "zone-boundary point k = (0, 0, 1.5)", "distance_to_the_next_conduction_band_eV": 0.26, "hole_mass_mₑ": 3.8, "hole_masses_by_direction_mₑ": {"in the ab plane": 3.3, "along c": 5.7}, "hole_density_of_states_mass_mₑ": 9.0, "effective_density_of_valence_states_at_300_K_per_cm3": 6.8e+20, "valence_top_at": "near k = (0.26, −0.08, 0.12)", "distance_to_the_next_valence_band_eV": 0.46}, "structure": {"cell": {"a": 7.377, "c": 19.993}, "sites": [["Na", "3a", 0, 0, 0], ["Na", "3a", 0, 0, 0.496], ["Ca", "3a", 0, 0, 0.691], ["Pb", "3a", 0, 0, 0.1941], ["Br", "9b", 0.0136, 0.7048, 0.5966], ["Br", "9b", 0.0201, 0.3498, 0.7611]], "relaxed_in": "r²SCAN+rVV10", "starting_structure": "a calculated one from the Alexandria database"}, "ground_state": {"method": "r²SCAN+rVV10", "program": "dft", "energy_above_hull_meV_per_atom": 23, "magnetic_order": "none"}, "notes_on_the_results": {"on_the_method": {"known_error": "We have no test on bands as narrow as its holes', whose masses depend strongly on the functional, and whose real carriers often hop as small polarons."}}, "run_times": {"this_property": ["r²SCAN+rVV10 single point with band energies, 2 runs (10 atoms, 3×3×3 k-mesh): 9 s (bands at 1 k-point) and 20 s (bands at 40 k-points) on 4 vCPUs (Intel Xeon).", "r²SCAN+rVV10 single point with band energies, 4 runs (10 atoms, 3×3×3 k-mesh): from 14 s (bands at 178 k-points) to 30 s (bands at 320 k-points) on 16 vCPUs (Intel Xeon), summing to 85 s.", "BoltzTraP2, band interpolation and Boltzmann transport (10 atoms, 4 bands, 462 irreducible k-points): 5 s on 4 vCPUs (Intel Xeon).", "Together these used 25 vCPU-minutes."]}}